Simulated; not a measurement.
{"formula": "Gd(OH)3", "space_group": "P6_3/m", "property": "altermagnetism and spin splitting", "method": {"name": "r²SCAN", "program": "dft", "known_error": "Its classing of a given order agreed with a second analysis for all 137 antiferromagnets in our tests, so it is as sure as the calculated order and structure."}, "notes": ["These values belong to the calculated collinear order, which may well not be the real one, and another order would have others.", "The remaining notes are on the crystal's structure and ground state.", "The gap in r²SCAN is typically 20 to 30% too narrow, by our tests.", "r²SCAN can choose the wrong magnetic order, or give one to a crystal that really has none."], "structure": {"cell": {"a": 6.339, "c": 3.609}, "sites": [["Gd", "2c", "1/3", "2/3", 0.25], ["O", "6h", 0.3943, 0.311, 0.25], ["H", "6h", 0.276, 0.1399, 0.25]], "relaxed_in": "r²SCAN", "starting_structure": "a measured one from the Crystallography Open Database"}, "values": {"is_altermagnet": false, "largest_spin_moment_within_a_sphere_μB": 6.91}, "ground_state": {"method": "r²SCAN", "program": "dft", "energy_above_hull_meV_per_atom": 0, "magnetic_order": "antiferromagnetic"}, "notes_on_the_results": {"notes": ["In the calculated order, spins are opposed in all of the Gd–Gd pairs at 3.61 Å and in half at 4.08 Å. The real crystal's pattern can be another.", "It isn't an altermagnet, since a translation takes one spin's atoms to the other's, which makes the two spins' bands the same at every k-point. None of the orders that were searched is one."]}}